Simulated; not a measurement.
{"title": "In(CH₃)₂* → InCH₃* + CH₃*, at two bonded surface atoms (In–CH₃ and P–In(CH₃)₂) on InP(110)", "sort": "decomposition of an adsorbed fragment", "process": "epitaxy on InP from the vapour, or its doping, pretreatment or contamination", "equation": "In(CH₃)₂* → InCH₃* + CH₃*", "surface": "InP(110): unreconstructed, and the face of cleavage rather than the usual one of growth. It is clean but for the reacting site. The site is two bonded surface atoms (In and P), of which the first bears CH₃ and the second In(CH₃)₂. In the equation, * marks a group on the surface.", "series": [{"series": "decomposition of an adsorbed fragment, as the reaction changes (crystal: InP; face: (110); cover of the other sites: none; site: two bonded surface atoms; group's atom: the anion; other atom's group: CH₃)", "what_changes": "the reaction", "here": "In(CH₃)₂* → InCH₃* + CH₃*, at two bonded surface atoms (In–CH₃ and P–In(CH₃)₂)"}, {"series": "decomposition of an adsorbed fragment, as the crystal changes (reaction: In(CH₃)₂* → InCH₃* + CH₃*; face: (110); cover of the other sites: none; site: two bonded surface atoms; group's atom: the anion; other atom's group: CH₃)", "what_changes": "the crystal", "here": "InP, at two bonded surface atoms (In–CH₃ and P–In(CH₃)₂)"}], "method": {"slab": "The slab has 5 atomic layers, and was built at the bulk's r²SCAN+rVV10 lattice constants. Its lowest layer is held, as is the underside's ending of H. The top's reconstruction and cover were chosen, and weren't tested against others. For this record DFT relaxed all but the 24 held atoms of the slab's 85 (In₃₁P₃₀C₃H₂₁), in a periodic cell of 12.49 by 11.77 Å at 90° (1.47 nm²) that is 27.5 Å high.", "dft": "Plane-wave PAW DFT in our DFT code, with a cutoff of 510 eV (around which the plane waves fade out), a 2×2 mesh of k-points shifted from Γ by 0.5 and 0.5 of a step, Gaussian smearing of 0.02 eV and a dipole correction. Structures were converged on r²SCAN+rVV10's own forces, to 0.03 eV/Å unless a doubt says otherwise, by our optimiser, in which a learned potential only chooses the next point. Each energy is then a single point with a search for lower electronic states, magnetic ones included. The values in HSE06-D3(BJ), rev-vdW-DF2, RPBE and ωB97M-V are such single points on r²SCAN+rVV10's structures, and not those methods' own minima or saddles. RPBE has no dispersion term, so can put a state that dispersion binds, as it does a large adsorbed molecule, far too high.", "search": "Paths were searched with the potential PET-MAD (PET-MAD-S 1.6, learned from r²SCAN without spin), with D3(BJ) added. From 11 choices of reacting atoms it relaxed 106 poses with the bonds half made, tried to climb from 16 of them to saddles, and drove the bonds from 26 other starts, and found 13 paths, repeats included. The choices were of these sorts: the group's CH₃ moves to a surface In atom that is bonded to its site, and its In atom bonds to a surface In atom that is bonded to its site; the group's CH₃ moves to a surface In atom that is bonded to its site, and its In atom bonds to a surface P atom that is two bonds from its site; the group's CH₃ moves to a surface In atom that is three or more bonds from its site, and its In atom bonds to a surface In atom that is bonded to its site; the group's CH₃ moves to a surface In atom that is three or more bonds from its site, and its In atom bonds to a surface P atom that is two bonds from its site; the group's CH₃ moves to a surface P atom that is two bonds from its site, and its In atom bonds to a surface In atom that is bonded to its site. 3 of the lowest paths were then tried in DFT. The record gives one that runs downhill from the gas if there is one, and otherwise the lowest, preferring those without side reactions. Each saddle has a negative curvature in DFT, and was followed down on both sides. A lower path, or another reaction altogether, may exist.", "zero_point_terms": "They are harmonic, from the vibrations of 15 atoms at and around the reacting bonds, with all the others held. Each is for r²SCAN+rVV10's own states, and needn't suit a method whose value is between others.", "warnings": "The optimiser's points go through the program's interface for dynamics, which can warn of a trajectory's energy whenever the search jumps to an unrelated structure. A real change of electronic state at a given structure shows against its single point, and is then listed as a doubt."}, "known_errors": ["This sort of step missed our check against measurements. Against a barrier that we estimated from the measured lifetime of SiH₃ on Si(001) and an assumed prefactor, with zero-point terms added and the lowest of our mechanisms, r²SCAN+rVV10 was 0.34 eV too low (36% of its size). On the same structures the error was 0.34 eV (37%) in HSE06-D3(BJ), 0.53 eV (56%) in rev-vdW-DF2, 0.40 eV (43%) in RPBE.", "In 94 random steps of this kind, a second search with two to four times the tries found a path more than 0.1 eV lower, or one with no barrier, in 6, where barriers averaged 1.0 eV. Six slower ones hadn't ended, and neither search can find a mechanism that wasn't among its routes.", "On our structures, mostly of non-metals, VASP's single points repeated 133 of r²SCAN+rVV10's barriers to 0.008 eV on average (1% of their mean size), and 159 reaction energies to 0.012 eV (1%). A finer k-mesh moved such values by under 0.01 eV on average (under 1%), and by 0.17 eV at most.", "Energies are electronic ones, extrapolated to no smearing, with no zero-point, thermal or entropy terms and no spin–orbit coupling. They hold for this slab and coverage, and the slab's size wasn't varied for this case."], "doubts": ["Some of these results are doubtful; see the notes after them."], "reacting_bonds": {"site_and_mechanism": "the group's CH₃ moves to a surface In atom that is bonded to its site, and its In atom bonds to a surface In atom that is bonded to its site", "bonds_to_break": ["In77–C82"], "bonds_free_to_break_or_stay": ["P4–In7"]}, "outcome": "One saddle was found on the path.", "values": [{"quantity": "barrier", "definition": "The energy of the saddle less that of the path's start. In ωB97M-V, another of the path's saddles or minima gives a larger value, which is the one given.", "eV": {"r²SCAN+rVV10": 0.6, "HSE06-D3(BJ)": 0.61, "rev-vdW-DF2": 0.6, "RPBE": 0.58, "ωB97M-V": 0.73}, "agreement": "The slab's 4 methods with dispersion span 0.13 eV, or 22% of r²SCAN+rVV10's value.", "zero_point_term_to_add_eV": {"r²SCAN+rVV10": -0.03}}, {"quantity": "reverse barrier", "definition": "The energy of the saddle less that of the path's end.", "eV": {"r²SCAN+rVV10": 0.52, "HSE06-D3(BJ)": 0.56, "rev-vdW-DF2": 0.53, "RPBE": 0.38, "ωB97M-V": 0.52}, "agreement": "The slab's 4 methods with dispersion span 0.04 eV, or 8% of r²SCAN+rVV10's value.", "zero_point_term_to_add_eV": {"r²SCAN+rVV10": -0.03}}, {"quantity": "reaction energy", "definition": "The energy of the path's end less that of the surface before the step. It's negative where the step releases energy. The product is the minimum in which this path ends, and may not be the lowest.", "eV": {"r²SCAN+rVV10": 0.04, "HSE06-D3(BJ)": 0.06, "rev-vdW-DF2": 0.04, "RPBE": 0.01, "ωB97M-V": 0.21}, "agreement": "The slab's 4 methods with dispersion agree on the sign, and span 0.17 eV.", "zero_point_term_to_add_eV": {"r²SCAN+rVV10": 0.01}}], "rate_constants": {"about": "log₁₀ of rates in s⁻¹ over one saddle at one site, by harmonic transition-state theory. Each takes its method's energies, and r²SCAN+rVV10's quantum vibrations of the atoms that the zero-point terms cover, with those under 50 cm⁻¹ raised to that. The spread is that of the methods with dispersion. It isn't the whole error, since tunnelling, other paths, anharmonic motion and the other atoms' entropy are left out. None is given where a barrier is too low for the theory, or from a molecule that the method binds by under 3kT. They haven't been checked against measurements, and aren't rates of growth or etching.", "tables": [{"of": "From the path's start over the saddle. In ωB97M-V another saddle or minimum gives a larger rise, so there the step is probably slower.", "rates": [{"celsius": 400, "log10_per_second": {"r²SCAN+rVV10": 8.6, "HSE06-D3(BJ)": 8.4, "rev-vdW-DF2": 8.6, "RPBE": 8.7, "ωB97M-V": 8.3}, "spread_in_decades": 0.3}, {"celsius": 550, "log10_per_second": {"r²SCAN+rVV10": 9.4, "HSE06-D3(BJ)": 9.3, "rev-vdW-DF2": 9.4, "RPBE": 9.5, "ωB97M-V": 9.1}, "spread_in_decades": 0.3}, {"celsius": 700, "log10_per_second": {"r²SCAN+rVV10": 9.9, "HSE06-D3(BJ)": 9.8, "rev-vdW-DF2": 9.9, "RPBE": 10.0, "ωB97M-V": 9.7}, "spread_in_decades": 0.2}]}, {"of": "Backwards from the path's end over the saddle.", "rates": [{"celsius": 400, "log10_per_second": {"r²SCAN+rVV10": 9.0, "HSE06-D3(BJ)": 8.7, "rev-vdW-DF2": 8.9, "RPBE": 10.1, "ωB97M-V": 9.0}, "spread_in_decades": 0.3}, {"celsius": 550, "log10_per_second": {"r²SCAN+rVV10": 9.7, "HSE06-D3(BJ)": 9.5, "rev-vdW-DF2": 9.6, "RPBE": 10.6, "ωB97M-V": 9.7}, "spread_in_decades": 0.2}, {"celsius": 700, "log10_per_second": {"r²SCAN+rVV10": 10.2, "HSE06-D3(BJ)": 10.0, "rev-vdW-DF2": 10.1, "RPBE": 10.9, "ωB97M-V": 10.2}, "spread_in_decades": 0.2}]}]}, "notes": ["A separate search over sites and conformers found no product of this equation alone that lies more than 0.05 eV below this path's."], "states": {"about": "All of these are r²SCAN+rVV10's, unless a key names another method. An atom's number is its place in the cell, and a bonded neighbour is any atom within about 1.3 times the sum of the covalent radii, which at a saddle can be a mere contact. Energies count from the surface before the step, with any arriving gas far away. An imaginary wavenumber is from DFT's curvature along a direction that the optimiser's model gave, so its size is a lower limit. A slab's gap and edges are those of the whole thin slab at its k-points, surface states and underside included, so they aren't the material's own. Those points omit Γ, so they can overstate even the slab's gap, and serve only to compare states. The dipole is the whole cell's, and is positive where its positive end is on top.", "in_order": [{"state": "the surface before the step", "is": "a minimum", "energy_eV": 0.0, "lengths_Å": {"C82–In7": 4.63, "In77–In7": 4.21, "In77–C82": 2.16, "P4–In7": 2.52}, "bonded_neighbours_Å": {"P4": "In7 2.52, In77 2.53, In16 2.57, In8 2.67", "In7": "P6 2.47, P19 2.51, P4 2.52", "In77": "C82 2.16, C78 2.17, P4 2.53", "C82": "H84 1.09, H83 1.09, H85 1.09, In77 2.16"}, "bader_charges_e": {"P4": -0.99, "In7": 0.88, "In77": 1.14, "C82": -0.41}, "gap_eV": {"r²SCAN+rVV10": 2.02, "HSE06-D3(BJ)": 2.45}, "band_edges_from_the_vacuum_eV": {"r²SCAN+rVV10": {"highest_filled": -5.2, "lowest_empty": -3.17}, "HSE06-D3(BJ)": {"highest_filled": -5.43, "lowest_empty": -2.99}}, "dipole_e_Å": 0.31}, {"state": "the path's start", "is": "a minimum", "energy_eV": -0.04, "lengths_Å": {"C82–In7": 4.11, "In77–In7": 3.31, "In77–C82": 2.16, "P4–In7": 2.5}, "bonded_neighbours_Å": {"P4": "In7 2.50, In16 2.56, In77 2.67, In8 2.68", "In7": "P19 2.44, P4 2.50, P6 2.51", "In77": "C82 2.16, C78 2.17, P4 2.67, P6 2.83", "C82": "H83 1.09, H85 1.09, H84 1.09, In77 2.16"}, "bader_charges_e": {"P4": -0.99, "In7": 0.86, "In77": 1.18, "C82": -0.36}, "gap_eV": {"r²SCAN+rVV10": 2.0, "HSE06-D3(BJ)": 2.42}, "dipole_e_Å": 0.26, "other_bonds_since_the_reactants": "P6–In77 formed"}, {"state": "the saddle", "is": "a saddle", "energy_eV": 0.56, "lengths_Å": {"C82–In7": 2.43, "In77–In7": 2.85, "In77–C82": 2.46, "P4–In7": 2.58}, "angles_deg": {"In77–C82–In7": 71, "P4–In7–C82": 90, "C82–In77–In7": 54, "P4–In7–In77": 57}, "imaginary_wavenumber_per_cm": 99, "bonded_neighbours_Å": {"P4": "In16 2.52, In7 2.58, In77 2.58, In8 2.67", "In7": "C82 2.43, P19 2.44, P4 2.58, P6 2.58, In77 2.85", "In77": "C78 2.15, C82 2.46, P4 2.58, P6 2.72, In7 2.85", "C82": "H83 1.09, H84 1.10, H85 1.10, In7 2.43, In77 2.46"}, "bader_charges_e": {"P4": -1.0, "In7": 0.98, "In77": 1.14, "C82": -0.51}, "gap_eV": {"r²SCAN+rVV10": 1.95, "HSE06-D3(BJ)": 2.37}, "dipole_e_Å": 0.39, "other_bonds_since_the_reactants": "P6–In77 formed"}, {"state": "the path's end", "is": "a minimum", "energy_eV": 0.04, "lengths_Å": {"C82–In7": 2.17, "In77–In7": 3.4, "In77–C82": 4.42, "P4–In7": 2.6}, "bonded_neighbours_Å": {"P4": "In16 2.53, In77 2.54, In7 2.60, In8 2.72", "In7": "C82 2.17, P19 2.50, P4 2.60, P6 2.61", "In77": "C78 2.17, P4 2.54, P6 2.61", "C82": "H85 1.09, H83 1.09, H84 1.09, In7 2.17"}, "bader_charges_e": {"P4": -1.01, "In7": 1.04, "In77": 1.06, "C82": -0.37}, "gap_eV": {"r²SCAN+rVV10": 1.86, "HSE06-D3(BJ)": 2.27}, "dipole_e_Å": 0.24, "other_bonds_since_the_reactants": "P6–In77 formed"}]}, "structures": {"about": "Positions in Å of the reacting groups and the atoms that hold them, with the vacuum along +z. The slab is periodic in its plane, so two bonded atoms may be printed a cell apart. The minima and saddles are r²SCAN+rVV10's.", "the path's start": "P4 1.99 4.31 15.83; P6 -1.95 4.28 15.85; In7 0.01 5.65 15.07; In8 4.23 5.77 15.96; In16 2.05 2.85 13.74; P19 0.01 7.46 13.44; In77 0.14 3.52 17.60; C78 0.02 1.35 17.61; C82 0.03 5.03 19.13; H83 -0.90 4.93 19.70; H84 0.88 4.94 19.81; H85 0.05 6.02 18.67", "the saddle": "P4 2.00 4.30 15.73; P6 -1.93 4.27 15.76; In7 0.02 5.90 15.33; In8 4.23 5.75 15.96; In16 2.06 2.81 13.69; P19 0.01 7.48 13.47; In77 0.15 4.07 17.51; C78 -0.12 3.22 19.46; C82 0.05 6.52 17.68; H83 -0.88 6.57 18.25; H84 0.91 6.47 18.36; H85 0.16 7.51 17.22", "the path's end": "P4 1.92 4.29 15.76; P6 -1.89 4.34 15.70; In7 0.05 6.10 15.70; In8 4.25 5.67 16.00; In16 2.07 2.93 13.63; P19 0.02 7.38 13.55; In77 0.03 2.82 16.61; C78 -0.15 1.22 18.06; C82 -0.03 7.13 17.61; H83 -1.06 7.43 17.81; H84 0.31 6.46 18.40; H85 0.60 8.01 17.58"}, "notes_on_the_results": {"doubts": ["As relaxed, the path's start differs from the surface as it was built and described: it has gained 1 P–In bond."]}, "run_times": ["relaxations with the learned potential PET-MAD and D3(BJ) (85 atoms): 88 s on 8 vCPUs (Intel Xeon).", "search for the step's paths with the learned potential PET-MAD and D3(BJ) (85 atoms): 3,528 s on 16 vCPUs (AMD EPYC).", "r²SCAN+rVV10 relaxation in our DFT code, with the learned potential PET-MAD choosing the steps, 4 runs (85 atoms): 71 to 239 s each on 16 vCPUs (AMD EPYC, Intel Xeon).", "r²SCAN+rVV10 single point in our DFT code, with a search for lower electronic states, 7 runs (85 atoms): 102 to 308 s each on 16 vCPUs (AMD EPYC, AMD EPYC 9755, Intel Xeon, Intel Xeon 6975P-C).", "r²SCAN+rVV10 search for saddles and their ends in our DFT code, with the learned potential PET-MAD choosing the steps (85 atoms): 4,272 s on 16 vCPUs (Intel Xeon).", "rev-vdW-DF2 single point in our DFT code, with a search for lower electronic states (85 atoms): 116 s on 16 vCPUs (AMD EPYC 9755).", "RPBE single point in our DFT code, with a search for lower electronic states (85 atoms): 101 s on 16 vCPUs (AMD EPYC 9755).", "HSE06-D3(BJ) single point in our DFT code, with a search for lower electronic states (85 atoms): 21 s on one H100.", "ωB97M-V single point in our DFT code, with a search for lower electronic states (85 atoms): 63 s on one H100.", "rev-vdW-DF2 single points on 3 structures in our DFT code, with a search for lower electronic states (85 atoms): 571 s on 16 vCPUs (Intel Xeon).", "RPBE single points on 3 structures in our DFT code, with a search for lower electronic states (85 atoms): 155 s on 16 vCPUs (AMD EPYC).", "HSE06-D3(BJ) single points on 3 structures in our DFT code, with a search for lower electronic states (85 atoms): 65 s on one H100.", "ωB97M-V single points on 3 structures in our DFT code, with a search for lower electronic states (85 atoms): 189 s on one H100.", "r²SCAN+rVV10 force constants by finite differences in our DFT code, 4 runs (85 atoms): 1,101 to 3,082 s each on 16 vCPUs (AMD EPYC, Intel Xeon).", "search for the lowest product with the learned potential PET-MAD and D3(BJ) (85 atoms): 260 s on 16 vCPUs (AMD EPYC)."]}